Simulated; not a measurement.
{"formula": "YSc2Pd4Al", "space_group": "R-3m", "property": "Bader charges", "method": {"name": "r²SCAN, with Bader's analysis of the density", "program": "our DFT code", "known_error": "In our tests on over 100 crystals, our DFT code's and VASP's mean charges of an element differed by 0.01 e in the median, and by about 0.3 e at most, in perchlorates, where our DFT code's match a calculation with all the electrons."}, "notes": ["Sites are numbered by element in the order of the structure's list, and are given only where an element's atoms differ by 0.05 e or more.", "A Bader charge is not an oxidation state: in a salt it's usually smaller, and in an alloy it also counts how the atoms share the space.", "Our own script averages the atoms' charges, and gives any maximum of the density on a bond between two like atoms of a non-metal or metalloid to those atoms.", "Electrons between the atoms, as in an electride, count as an atom's unless the density has a maximum there."], "structure": {"cell": {"a": 4.585, "c": 23.851}, "sites": [["Y", "3a", 0, 0, 0], ["Sc", "6c", 0, 0, 0.2422], ["Pd", "6c", 0, 0, 0.1292], ["Pd", "6c", 0, 0, 0.394], ["Al", "3b", 0, 0, 0.5]], "relaxed_in": "r²SCAN", "starting_structure": "a calculated one from the Alexandria database"}, "values": {"mean_charges_e": {"Y": 1.69, "Sc": 1.59, "Pd": -1.57, "Al": 1.41}, "charges_of_unlike_sites_e": {"Pd1": -1.36, "Pd2": -1.78}, "mean_basin_volumes_Å3": {"Y": 15.5, "Sc": 10.8, "Pd": 24.6, "Al": 9.1}}, "ground_state": {"method": "r²SCAN", "program": "our DFT code", "energy_above_hull_meV_per_atom": 42, "magnetic_order": "none"}, "run_times": {"this_property": ["Our DFT code, r²SCAN single point with Bader charges (8 atoms, 784 k-points): 26 s on 4 vCPUs (AMD EPYC)."]}}